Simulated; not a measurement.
{"formula": "CrMn5Fe2", "space_group": "I4/mmm", "property": "plasma frequency and Fermi velocity", "method": {"name": "r²SCAN", "program": "The DFT code and BoltzTraP2 26.3.1", "known_error": "In our tests on 28 metals, its plasma frequencies missed the measured ones by 13% in the median and were mostly too high, most of all in the magnets Fe and FeSn, at 1.7 and 2.6 times the measured."}, "notes": ["BoltzTraP2 interpolated the bands from 452 irreducible k-points. The sums over the Fermi surface are at 300 K, without spin–orbit coupling. The plasma frequency is Drude's, unscreened. All electrons are taken to have one mean free path λ, which isn't calculated. Correlations that make electrons heavier are left out.", "These are the figures of the magnetic order that is given, and can change much with that order.", "The remaining notes are on the crystal's structure and ground state.", "r²SCAN puts the magnetic metals Cr, Fe and Co too low in energy beside many of their compounds, so one that has been made can seem unstable, most of all where that element is among its competing phases.", "r²SCAN can give a metal moments that are too large, or that the real one lacks, and can choose the wrong order.", "r²SCAN's large moments on Mn made several metals' volumes over 5% too large in our tests."], "values": {"plasma_frequency_eV": 2.71, "rms_fermi_velocity_1e5_m_per_s": 3.21, "resistivity_times_mean_free_path_1e-16_ohm_m2": 26.5, "lowest_plasma_frequency_eV": 2.62, "highest_plasma_frequency_eV": 2.75, "resistivity_times_mean_free_path_along_best_axis_1e-16_ohm_m2": 26.4, "resistivity_times_mean_free_path_along_worst_axis_1e-16_ohm_m2": 26.5, "spin_polarisation_of_current_percent": 14}, "structure": {"cell": {"a": 5.502, "c": 6.993}, "sites": [["Cr", "2a", 0, 0, 0], ["Mn", "2b", 0, 0, 0.5], ["Mn", "8f", 0.25, 0.25, 0.25], ["Fe", "4c", 0, 0.5, 0]], "relaxed_in": "r²SCAN", "starting_structure": "a calculated one from the Alexandria database"}, "ground_state": {"method": "r²SCAN", "program": "dft", "energy_above_hull_meV_per_atom": 39, "magnetic_order": "ferrimagnetic"}, "notes_on_the_results": {"notes": ["The plasma frequency is 2.75 eV in the ab plane and 2.62 along c, with a root mean square of 2.71.", "The resistivity times λ is 26.5 × 10⁻¹⁶ Ω m² in the ab plane and 26.4 along c, with a harmonic mean of 26.5.", "The mean plasma frequency is 2.04 eV for the majority spin and 1.77 eV for the minority spin, which add in squares. In these sums the two spins have 0.05 and 0.31 states per eV and atom, with root-mean-square velocities of 6.34 and 2.28 × 10⁵ m/s. With one relaxation time, the current's spin polarisation is 14%, in favour of the majority spin."]}, "run_times": {"this_property": ["r²SCAN single point with band energies, 5 runs (8 atoms, 10×10×10 k-mesh, spin-polarised): from 12 s (bands at 75 k-points) to 21 s (bands at 320 k-points) on 16 vCPUs (AMD EPYC), summing to 83 s.", "BoltzTraP2, band interpolation and Boltzmann transport, 3 runs (8 atoms, 15 bands): from 9 s (75 irreducible k-points) to 10 s (452 irreducible k-points) on 4 vCPUs (AMD EPYC), summing to 29 s.", "Together these used 24 vCPU-minutes."]}}